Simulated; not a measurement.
{"material": "amorphous Nd₀.₅Zn₀.₅O₀.₉₁N₀.₂₃ on monolayer WSe₂", "family": "amorphous insulators on monolayer channels", "design": {"channel": "WSe2", "host": "Zn", "guest": "Nd", "share": 0.5, "nitrogen": 0.2}, "what": "one periodic stack of amorphous Nd₀.₅Zn₀.₅O₀.₉₁N₀.₂₃ and monolayer WSe₂, with two interfaces", "formula": "Nd31W12Zn31H8N15O59Se24", "method": "A stack is periodic, with one perfect trigonal prismatic sheet of 12 formula units between the two faces of a film of the insulator. The film was melted and quenched alone by the learned potential PET-MAD, with every mass set to 25 u, and four hydrogens on each face, which extra anions balance (two H₂O in an oxide). Restraints kept it within 21 Å, the anions apart, and each hydrogen on an anion near its face. That potential, with D3's dispersion, laid the sheet on the film and set the stack's height. Then r²SCAN+rVV10 relaxed its atoms for up to about eight steps at Γ, and r²SCAN at one other k-point lined up the sheet and the film's middle by the potentials at their atoms. The insulator's edges are medians over 5 cells of the glass alone, which PET-MAD quenched and r²SCAN relaxed. They are from PBE0 with 1/ε∞ of exact exchange, in one snapshot of PET-MAD's zero-point and 300 K vibrations. The sheet is cut from the 2H crystal, as r²SCAN+rVV10 relaxes that. Its edges are the free sheet's in HSE06, each moved as spin–orbit coupling moves r²SCAN's. The code is our DFT code, but for the crystal, the spin–orbit shifts and the glass's ε∞, which are VASP's.", "check_against_measurements": {"summary": "This method failed its check, against 20 barriers for holes by photoemission on MoS₂ and WS₂ of one or more layers. A change of insulator was 1.31 eV off (root mean square), where 0.5 was allowed and predicting no change gives 1.28. The values were 1.0 eV off, and the worst, one each of TiO₂ and ZnO, 2.5 eV. Three changes of channel on silica were 0.95 eV off, against 0.57. Six conduction edges by internal photoemission were from 0.4 eV too low to 1.4 eV too high. These figures are from before hydrogen was tethered to the anions in the melt. The channel's gap, which the barrier for electrons subtracts, is unchecked, as are the density, the permittivity and the bonds.", "properties": {}}, "known_limit": "Where our DFT code holds a lanthanide's 4f shell in the core, it uses pslibrary's PAW files with an added f projector. That projector was set by agreement with VASP, so a repeat in VASP isn't wholly independent.", "caveats": ["The barriers rest on the dipoles of the film's faces, which the potential and the assumed amount of hydrogen set, and the standard errors leave that out. The potential feels no long-range field, and nothing keeps a film unpolarised. So a stack's barriers are for the film's middle, between faces whose own can differ by 2 eV. An insulator that is grown on a sheet may meet it quite differently, and its screening of the sheet's gap isn't included.", "A stack has a gap if r²SCAN gives it over 0.3 eV at its one k-point. The others are averaged in, and the mean is unsound if they are the majority.", "The learned potential treated Nd as La. DFT has Nd with its 4f shell in the core, so the edges leave out any 4f levels.", "By our own rule, a cell is partly crystallised if its cations' strongest Bragg peak is over half a perfect crystal's. Glassy ones have 0.15 to 0.4 of it, and some lie between.", "The hybrid's gaps of these glasses can miss those of real films by about 2 eV either way. Silica's is 9.9 eV against a measured 8.9 (Afanas'ev and Stesmans, 2000).", "The quick quench leaves defects in some films, such as molecules of water, or silicon with under four anions."], "this_stack": {"electron_barrier_ev": 1.548, "hole_barrier_ev": -0.175, "r2scan_gap_at_one_k_point_ev": 0.809}, "mean_of_all_stacks": {"electron_barrier_ev": 1.519, "hole_barrier_ev": -0.146, "percent_with_a_gap": 81.25}, "partly_crystallised": false, "strongest_bragg_peak_of_the_cations": 0.165, "closest_pair_across_without_hydrogen": {"atoms": "Se–O", "angstrom": 2.79}, "hydrogens_on_no_anion": 0, "oxygens_with_two_or_more_hydrogens": 0, "quench_ps": 15.9, "structure_from_learned_potential": {"lattice_angstrom": [[11.424, 0.0, 0.0], [-5.712, 9.894, 0.0], [0.0, 0.0, 26.463]], "sites_fractional": [["W", 0.1378, 0.6515, 0.0634], ["Se", 0.8033, 0.317, 0.0017], ["Se", 0.8058, 0.3205, 0.1274], ["W", 0.3037, 0.9845, 0.065], ["Se", 0.9695, 0.6504, 0.0005], ["Se", 0.9696, 0.6533, 0.1247], ["W", 0.1356, 0.1482, 0.0655], ["Se", 0.8015, 0.8176, 0.0009], ["Se", 0.8058, 0.8188, 0.1266], ["W", 0.3024, 0.4857, 0.066], ["Se", 0.9716, 0.1514, 0.0015], ["Se", 0.9708, 0.1511, 0.1274], ["W", 0.4681, 0.8168, 0.0648], ["Se", 0.1378, 0.4838, 0.001], ["Se", 0.1356, 0.4854, 0.1277], ["W", 0.4714, 0.3169, 0.0671], ["Se", 0.1386, 0.9855, 0.0012], ["Se", 0.1354, 0.9818, 0.1278], ["W", 0.6371, 0.651, 0.0646], ["Se", 0.3034, 0.3173, 0.0061], ["Se", 0.302, 0.3173, 0.1291], ["W", 0.8055, 0.9848, 0.0642], ["Se", 0.4688, 0.6494, 0.0028], ["Se", 0.4704, 0.652, 0.1279], ["W", 0.637, 0.1534, 0.0656], ["Se", 0.3048, 0.8196, 0.0011], ["Se", 0.3018, 0.8163, 0.1275], ["W", 0.8029, 0.4838, 0.0643], ["Se", 0.4705, 0.1523, 0.0026], ["Se", 0.4695, 0.1493, 0.1296], ["W", 0.9706, 0.8196, 0.063], ["Se", 0.6346, 0.4807, 0.0033], ["Se", 0.6391, 0.4871, 0.1285], ["W", 0.9713, 0.3186, 0.0645], ["Se", 0.6369, 0.9864, 0.0028], ["Se", 0.6373, 0.9838, 0.1265], ["O", 0.0969, 0.1227, 0.6658], ["Nd", 0.3312, 0.1197, 0.4077], ["O", 0.3859, 0.6154, 0.3909], ["N", 0.5941, 0.6589, 0.7488], ["O", 0.8571, 0.4948, 0.8597], ["Zn", 0.7021, 0.7785, 0.8935], ["O", 0.8963, 0.527, 0.6571], ["O", 0.4482, 0.8456, 0.7303], ["Zn", 0.704, 0.4995, 0.8775], ["N", 0.5112, 0.5643, 0.509], ["Zn", 0.6397, 0.9612, 0.7302], ["O", 0.9024, 0.5223, 0.5427], ["Zn", 0.7947, 0.1218, 0.8148], ["Zn", 0.5454, 0.479, 0.7716], ["O", 0.8671, 0.1964, 0.2274], ["Nd", 0.0412, 0.7004, 0.5994], ["Nd", 0.6795, 0.9756, 0.2524], ["Zn", 0.7985, 0.8189, 0.5956], ["O", 0.1182, 0.1188, 0.7868], ["O", 0.3002, 0.9996, 0.7495], ["O", 0.2663, 0.9156, 0.4446], ["O", 0.2679, 0.1734, 0.8951], ["O", 0.6415, 0.1526, 0.2903], ["O", 0.0699, 0.977, 0.3868], ["Zn", 0.0258, 0.6242, 0.367], ["N", 0.8894, 0.0998, 0.4304], ["O", 0.2202, 0.3199, 0.5782], ["N", 0.5613, 0.8235, 0.8883], ["Zn", 0.2289, 0.7236, 0.4631], ["O", 0.1765, 0.4107, 0.7451], ["Zn", 0.1295, 0.9612, 0.3154], ["Zn", 0.576, 0.5568, 0.576], ["Nd", 0.3096, 0.3421, 0.498], ["Zn", 0.534, 0.6873, 0.6831], ["N", 0.3928, 0.7748, 0.4927], ["Nd", 0.3835, 0.9642, 0.6655], ["N", 0.7981, 0.3331, 0.434], ["N", 0.6495, 0.732, 0.2409], ["Zn", 0.2491, 0.3163, 0.7872], ["O", 0.2369, 0.2932, 0.4075], ["Nd", 0.6939, 0.4799, 0.3809], ["O", 0.6579, 0.8342, 0.4477], ["N", 0.0559, 0.6366, 0.4367], ["Nd", 0.0313, 0.8361, 0.4625], ["O", 0.4452, 0.899, 0.5943], ["O", 0.6193, 0.0771, 0.5129], ["O", 0.8558, 0.8498, 0.5243], ["Zn", 0.9407, 0.1388, 0.6592], ["Nd", 0.4875, 0.1922, 0.7786], ["Nd", 0.1589, 0.4586, 0.3865], ["Zn", 0.9747, 0.6909, 0.2682], ["Zn", 0.2648, 0.8167, 0.7577], ["O", 0.5444, 0.0511, 0.4097], ["Nd", 0.3875, 0.6754, 0.5752], ["Nd", 0.7861, 0.3022, 0.6913], ["O", 0.2582, 0.4181, 0.308], ["Nd", 0.4431, 0.7037, 0.8059], ["O", 0.1928, 0.6582, 0.3362], ["Zn", 0.5573, 0.9309, 0.4624], ["O", 0.7097, 0.2072, 0.7811], ["O", 0.8751, 0.5464, 0.3253], ["O", 0.1676, 0.7825, 0.6879], ["Nd", 0.4674, 0.2003, 0.2746], ["O", 0.8532, 0.8263, 0.8513], ["Nd", 0.0465, 0.2231, 0.2721], ["Nd", 0.8019, 0.8492, 0.3609], ["O", 0.4519, 0.0403, 0.857], ["N", 0.3091, 0.47, 0.8373], ["Zn", 0.8291, 0.9696, 0.4817], ["Nd", 0.3757, 0.0031, 0.5263], ["Nd", 0.8416, 0.3727, 0.2598], ["N", 0.2208, 0.7088, 0.8175], ["O", 0.7548, 0.0689, 0.6785], ["O", 0.2059, 0.1261, 0.2601], ["Zn", 0.2261, 0.6963, 0.2606], ["Zn", 0.9089, 0.4946, 0.4723], ["O", 0.1026, 0.3792, 0.483], ["O", 0.4107, 0.8039, 0.267], ["O", 0.6906, 0.4373, 0.7445], ["Zn", 0.7602, 0.7986, 0.7838], ["O", 0.9524, 0.2087, 0.8521], ["O", 0.5462, 0.1797, 0.6866], ["Nd", 0.7571, 0.1427, 0.3669], ["Zn", 0.7934, 0.4029, 0.7956], ["O", 0.7708, 0.2614, 0.5994], ["Nd", 0.0927, 0.9688, 0.7214], ["Zn", 0.9198, 0.2684, 0.4581], ["O", 0.7068, 0.9376, 0.7927], ["Zn", 0.6928, 0.6885, 0.4832], ["Nd", 0.766, 0.6178, 0.6877], ["Nd", 0.9887, 0.7137, 0.8259], ["Zn", 0.3504, 0.3531, 0.3463], ["O", 0.9454, 0.8321, 0.6348], ["Nd", 0.1279, 0.5514, 0.6945], ["N", 0.6167, 0.7375, 0.6156], ["O", 0.1407, 0.8757, 0.5437], ["Nd", 0.6879, 0.0322, 0.5881], ["O", 0.6245, 0.5916, 0.9042], ["O", 0.6594, 0.4157, 0.2529], ["Zn", 0.2829, 0.8758, 0.8562], ["N", 0.4794, 0.3021, 0.3502], ["O", 0.3474, 0.5819, 0.6623], ["O", 0.9667, 0.4749, 0.761], ["Nd", 0.0166, 0.3618, 0.5697], ["Zn", 0.6278, 0.2188, 0.466], ["O", 0.3867, 0.3184, 0.7404], ["Nd", 0.038, 0.0558, 0.8644], ["O", 0.8677, 0.0417, 0.3082], ["Nd", 0.0836, 0.4361, 0.826], ["O", 0.9661, 0.3275, 0.3286], ["O", 0.158, 0.1003, 0.4887], ["O", 0.6476, 0.624, 0.335], ["Nd", 0.4073, 0.4085, 0.8968], ["O", 0.6102, 0.883, 0.3366], ["O", 0.3132, 0.0016, 0.3274], ["O", 0.0178, 0.3347, 0.6578], ["O", 0.1585, 0.5828, 0.5967], ["O", 0.1314, 0.9015, 0.8672], ["O", 0.8046, 0.6867, 0.4292], ["Zn", 0.4935, 0.2615, 0.6298], ["O", 0.9092, 0.7769, 0.7533], ["N", 0.6118, 0.4451, 0.6181], ["Zn", 0.0688, 0.1276, 0.4252], ["O", 0.9159, 0.1011, 0.5809], ["O", 0.3355, 0.1045, 0.6065], ["O", 0.5434, 0.3776, 0.8361], ["Zn", 0.6808, 0.5886, 0.2592], ["Nd", 0.269, 0.3541, 0.6719], ["N", 0.9532, 0.8329, 0.2888], ["N", 0.0501, 0.5964, 0.2355], ["Nd", 0.1003, 0.0572, 0.577], ["O", 0.4618, 0.219, 0.4815], ["Zn", 0.7505, 0.419, 0.5862], ["Nd", 0.4628, 0.642, 0.3035], ["Nd", 0.3944, 0.8649, 0.3586], ["Zn", 0.4618, 0.6652, 0.4576], ["H", 0.1775, 0.073, 0.2294], ["H", 0.6402, 0.7315, 0.2026], ["H", 0.9335, 0.8736, 0.258], ["H", 0.0554, 0.613, 0.1977], ["H", 0.5045, 0.7975, 0.9202], ["H", 0.2721, 0.0909, 0.8927], ["H", 0.5926, 0.9229, 0.8825], ["H", 0.4782, 0.0805, 0.89]]}, "structure_after_r2scan": {"lattice_angstrom": [[11.424, 0.0, 0.0], [-5.712, 9.894, 0.0], [0.0, 0.0, 26.463]], "sites_fractional": [["W", 0.0966, 0.6213, 0.0653], ["Se", 0.7633, 0.2872, 0.0028], ["Se", 0.7653, 0.2893, 0.1296], ["W", 0.2635, 0.9548, 0.0657], ["Se", 0.929, 0.6199, 0.0017], ["Se", 0.9285, 0.6228, 0.1273], ["W", 0.0961, 0.1202, 0.0655], ["Se", 0.7621, 0.7874, 0.0015], ["Se", 0.7662, 0.7886, 0.1278], ["W", 0.2632, 0.4563, 0.0667], ["Se", 0.9309, 0.1215, 0.0018], ["Se", 0.9305, 0.1206, 0.1289], ["W", 0.4301, 0.7879, 0.0658], ["Se", 0.097, 0.4544, 0.0026], ["Se", 0.0954, 0.4547, 0.1293], ["W", 0.4305, 0.2878, 0.0676], ["Se", 0.0984, 0.9559, 0.0016], ["Se", 0.0958, 0.9535, 0.1286], ["W", 0.5972, 0.621, 0.0656], ["Se", 0.2646, 0.2903, 0.0046], ["Se", 0.2615, 0.2876, 0.1297], ["W", 0.7649, 0.9549, 0.0652], ["Se", 0.4299, 0.6206, 0.0028], ["Se", 0.4311, 0.6222, 0.1293], ["W", 0.5975, 0.1223, 0.0666], ["Se", 0.264, 0.7885, 0.0022], ["Se", 0.2634, 0.7878, 0.1286], ["W", 0.7625, 0.4536, 0.0659], ["Se", 0.4312, 0.1228, 0.0034], ["Se", 0.4296, 0.1201, 0.1301], ["W", 0.9307, 0.7891, 0.0641], ["Se", 0.5951, 0.4514, 0.004], ["Se", 0.5979, 0.4561, 0.1301], ["W", 0.9305, 0.2873, 0.0659], ["Se", 0.5968, 0.9558, 0.003], ["Se", 0.5983, 0.9543, 0.129], ["O", 0.1091, 0.1239, 0.6615], ["Nd", 0.3367, 0.1338, 0.4119], ["O", 0.3983, 0.6449, 0.3945], ["N", 0.6053, 0.6609, 0.7446], ["O", 0.8643, 0.4978, 0.8556], ["Zn", 0.6796, 0.7418, 0.882], ["O", 0.916, 0.5335, 0.6569], ["O", 0.463, 0.8555, 0.7287], ["Zn", 0.7031, 0.4882, 0.8735], ["N", 0.5218, 0.5718, 0.5094], ["Zn", 0.6552, 0.968, 0.7316], ["O", 0.9241, 0.5259, 0.5446], ["Zn", 0.8129, 0.142, 0.8102], ["Zn", 0.5581, 0.4791, 0.7645], ["O", 0.8914, 0.2172, 0.2315], ["Nd", 0.0559, 0.7084, 0.5975], ["Nd", 0.6922, 0.9901, 0.2605], ["Zn", 0.8215, 0.8488, 0.5948], ["O", 0.1229, 0.1223, 0.7771], ["O", 0.3081, 0.0056, 0.7439], ["O", 0.2837, 0.9275, 0.4434], ["O", 0.2289, 0.1586, 0.8979], ["O", 0.6592, 0.1709, 0.2943], ["O", 0.0794, 0.991, 0.391], ["Zn", 0.0379, 0.64, 0.3701], ["N", 0.8959, 0.1122, 0.4356], ["O", 0.2244, 0.3196, 0.5776], ["N", 0.5406, 0.7856, 0.8692], ["Zn", 0.2455, 0.7338, 0.4663], ["O", 0.2192, 0.4545, 0.7472], ["Zn", 0.1403, 0.9752, 0.3202], ["Zn", 0.5946, 0.5709, 0.5762], ["Nd", 0.3183, 0.3533, 0.4991], ["Zn", 0.5517, 0.6965, 0.6783], ["N", 0.412, 0.7954, 0.4956], ["Nd", 0.3979, 0.9729, 0.6637], ["N", 0.8043, 0.3493, 0.4337], ["N", 0.6539, 0.747, 0.2432], ["Zn", 0.2563, 0.3163, 0.7846], ["O", 0.2475, 0.3079, 0.4101], ["Nd", 0.7132, 0.4987, 0.3827], ["O", 0.6783, 0.8458, 0.4518], ["N", 0.0733, 0.6489, 0.4394], ["Nd", 0.0496, 0.8489, 0.4627], ["O", 0.4643, 0.9105, 0.5949], ["O", 0.6346, 0.0961, 0.515], ["O", 0.8821, 0.8528, 0.5226], ["Zn", 0.9501, 0.1368, 0.6574], ["Nd", 0.4977, 0.1964, 0.7703], ["Nd", 0.1744, 0.4788, 0.3905], ["Zn", 0.983, 0.7059, 0.2708], ["Zn", 0.2757, 0.8245, 0.7536], ["O", 0.5597, 0.0648, 0.4132], ["Nd", 0.4073, 0.6919, 0.5757], ["Nd", 0.8011, 0.3064, 0.6898], ["O", 0.2733, 0.4397, 0.3133], ["Nd", 0.4169, 0.6617, 0.7884], ["O", 0.2044, 0.6729, 0.3399], ["Zn", 0.5821, 0.948, 0.4651], ["O", 0.7104, 0.2056, 0.7771], ["O", 0.8887, 0.5601, 0.3275], ["O", 0.1813, 0.7897, 0.6816], ["Nd", 0.4845, 0.2182, 0.2843], ["O", 0.8486, 0.8111, 0.8494], ["Nd", 0.0561, 0.2372, 0.2828], ["Nd", 0.8095, 0.8617, 0.3676], ["O", 0.4515, 0.045, 0.846], ["N", 0.3046, 0.4567, 0.8402], ["Zn", 0.8506, 0.9835, 0.4882], ["Nd", 0.3909, 0.0087, 0.5253], ["Nd", 0.8558, 0.3873, 0.267], ["N", 0.213, 0.7059, 0.8109], ["O", 0.7674, 0.0805, 0.6776], ["O", 0.2226, 0.1522, 0.2681], ["Zn", 0.2344, 0.7086, 0.2666], ["Zn", 0.9206, 0.5081, 0.4729], ["O", 0.1144, 0.3936, 0.484], ["O", 0.4224, 0.8188, 0.2728], ["O", 0.7046, 0.4418, 0.7411], ["Zn", 0.7684, 0.7982, 0.7791], ["O", 0.9641, 0.2199, 0.8516], ["O", 0.5621, 0.1871, 0.6832], ["Nd", 0.7677, 0.1544, 0.3718], ["Zn", 0.8037, 0.4037, 0.792], ["O", 0.8034, 0.2756, 0.5995], ["Nd", 0.1006, 0.9646, 0.7137], ["Zn", 0.9262, 0.2837, 0.4606], ["O", 0.7699, 0.9689, 0.7844], ["Zn", 0.7092, 0.6974, 0.4853], ["Nd", 0.7839, 0.6236, 0.6835], ["Nd", 0.9914, 0.716, 0.8234], ["Zn", 0.3674, 0.3722, 0.3496], ["O", 0.9569, 0.8305, 0.6357], ["Nd", 0.1377, 0.5597, 0.691], ["N", 0.6333, 0.7512, 0.612], ["O", 0.1572, 0.8839, 0.5432], ["Nd", 0.6995, 0.0466, 0.5893], ["O", 0.6217, 0.5685, 0.9093], ["O", 0.6727, 0.4319, 0.2559], ["Zn", 0.2828, 0.88, 0.848], ["N", 0.4958, 0.3195, 0.3577], ["O", 0.3604, 0.5885, 0.6609], ["O", 0.9683, 0.446, 0.755], ["Nd", 0.0368, 0.3798, 0.5707], ["Zn", 0.6348, 0.2329, 0.4669], ["O", 0.3937, 0.3233, 0.7354], ["Nd", 0.0236, 0.0482, 0.8499], ["O", 0.8744, 0.0546, 0.3149], ["Nd", 0.0915, 0.4418, 0.8232], ["O", 0.9776, 0.3455, 0.3344], ["O", 0.175, 0.112, 0.4885], ["O", 0.6592, 0.6423, 0.3381], ["Nd", 0.4024, 0.3842, 0.892], ["O", 0.6223, 0.9, 0.3422], ["O", 0.3259, 0.0186, 0.3318], ["O", 0.0435, 0.3392, 0.6582], ["O", 0.1761, 0.5941, 0.5973], ["O", 0.1321, 0.9035, 0.8644], ["O", 0.8231, 0.7002, 0.4295], ["Zn", 0.5044, 0.2705, 0.6276], ["O", 0.9242, 0.7786, 0.7509], ["N", 0.6309, 0.4545, 0.6171], ["Zn", 0.0759, 0.1429, 0.4288], ["O", 0.9109, 0.0679, 0.5806], ["O", 0.3474, 0.1069, 0.6056], ["O", 0.5425, 0.3699, 0.8318], ["Zn", 0.69, 0.6059, 0.2632], ["Nd", 0.2694, 0.3579, 0.6697], ["N", 0.9623, 0.8479, 0.2939], ["N", 0.0595, 0.6121, 0.2372], ["Nd", 0.1198, 0.0619, 0.5751], ["O", 0.4646, 0.2242, 0.4848], ["Zn", 0.7679, 0.4247, 0.5865], ["Nd", 0.4747, 0.662, 0.3103], ["Nd", 0.4044, 0.8819, 0.3643], ["Zn", 0.4783, 0.6814, 0.4609], ["H", 0.1944, 0.0991, 0.2374], ["H", 0.6136, 0.7298, 0.2075], ["H", 0.9414, 0.8898, 0.2635], ["H", 0.0708, 0.6337, 0.1997], ["H", 0.4737, 0.7566, 0.8983], ["H", 0.2321, 0.0748, 0.8954], ["H", 0.5763, 0.8864, 0.8644], ["H", 0.4829, 0.0882, 0.8783]]}, "definitions": "The barrier for holes is the channel's valence edge less the insulator's, and that for electrons is the insulator's conduction edge less the channel's. By our own rule, the glass's valence edge passes over one filled level for every 20 anions, which in oxides usually puts it 0.2 to 0.7 eV under the highest, and with nitrogen can put it further. Its conduction edge passes over up to as many empty levels that are spread over fewer than ten atoms.", "run_times": ["r²SCAN and HSE06 on the channel in our DFT code, 2 runs (3 to 12 atoms): 24 to 45 s each on 16 vCPUs (AMD EPYC, Intel Xeon).", "melt, quench and vibrations of the glass with PET-MAD, 6 runs (111 atoms): 987 to 1,291 s each on 4 vCPUs (Intel Xeon).", "r²SCAN relaxation of the glass in our DFT code, with no result: 482 s on 16 vCPUs (AMD EPYC).", "r²SCAN relaxation of the glass in our DFT code, 5 runs (111 atoms): 195 to 603 s each on 16 vCPUs (AMD EPYC).", "levels of the glass in our DFT code, once with HSE06 and twice with dielectric-dependent PBE0, 5 runs (111 atoms): 433 to 662 s each on 16 vCPUs (AMD EPYC, Intel Xeon).", "melt and quench of the film with PET-MAD, 16 runs (144 atoms): 1,011 to 2,957 s each on 4 vCPUs (AMD EPYC, Intel Xeon).", "relaxation of the sheet on the film with PET-MAD and D3, 16 runs (180 atoms): 258 to 596 s each on 4 vCPUs (AMD EPYC, Intel Xeon).", "r²SCAN+rVV10 relaxation of the stack in our DFT code, 16 runs (180 atoms): 125 to 251 s each on 16 vCPUs (AMD EPYC)."]}